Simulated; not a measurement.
{"formula": "BaCa3F8", "space_group": "Pm-3m", "property": "Bader charges", "method": {"name": "r²SCAN, with Bader's analysis of the density", "program": "our DFT code", "known_error": "In our tests on over 100 crystals, our DFT code's and VASP's mean charges of an element differed by 0.01 e in the median, and by about 0.3 e at most, in perchlorates, where our DFT code's match a calculation with all the electrons."}, "notes": ["A Bader charge is not an oxidation state: in a salt it's usually smaller, and in an alloy it also counts how the atoms share the space.", "Our own script averages the atoms' charges, and gives any maximum of the density on a bond between two like atoms of a non-metal or metalloid to those atoms.", "The remaining notes are on the crystal's structure and ground state.", "The gap of a halide in r²SCAN is typically 25 to 35% too narrow, by our tests."], "values": {"mean_charges_e": {"Ba": 1.69, "Ca": 1.71, "F": -0.85}, "mean_basin_volumes_Å3": {"Ba": 22.1, "Ca": 11.9, "F": 15.1}}, "structure": {"cell": {"a": 5.643}, "sites": [["Ba", "1a", 0, 0, 0], ["Ca", "3c", 0, 0.5, 0.5], ["F", "8g", 0.2632, 0.2632, 0.2632]], "relaxed_in": "r²SCAN", "starting_structure": "a calculated one from the Alexandria database"}, "ground_state": {"method": "r²SCAN", "program": "our DFT code", "energy_above_hull_meV_per_atom": 57, "magnetic_order": "none"}, "run_times": {"this_property": ["Our DFT code, r²SCAN single point with Bader charges (12 atoms, 256 k-points): 7 s on 4 vCPUs (AMD EPYC)."]}}